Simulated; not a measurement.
{"material": "amorphous SiO₂/largely crystalline HfO₂ with an oxide layer of 50% Dy and 50% Zr, at 10.9×10¹⁴ cations/cm²", "family": "thinner and thicker dipole layers between amorphous silica and largely crystalline hafnia", "design": {"dopant": "Dy", "codopant": "Zr", "share": 50, "cations": 12}, "added_cations_1e14_per_cm2": {"Dy": 5.44, "Zr": 5.44}, "method": "Learned potentials made this structure. NEP89 quenched the two films, and PET-MAD relaxed them, and then, with every mass set to 25 u, melted the middle of the stack at 5000 K, held it at 3200 K for 4.5 ps, cooled it to 1400 K in 9 ps and then to 100 K, and relaxed it. r²SCAN in our DFT code at 500 eV (PAW, Γ point, dipole correction) then relaxed it for up to 12 steps, towards 0.12 eV/Å. Atoms tagged 0 stayed where the potentials put them, and those tagged 2 moved as one body. The undoped stacks' and crystalline oxides' values were calculated beforehand in our DFT code, with the same PAW files. A threshold shift is the vacuum step of a blank, which is the same stack with a layer of HfO₂, less this stack's. The learned potential is poor for open 4f shells, so it melted Y in place of Dy, and only the DFT relaxation tells the two apart. There Dy is trivalent, with its 4f electrons held in the core, so their levels are left out of the gap. The blank's layer has as many cations as this one. What HSE06 adds to the blank is taken from a blank with eight. No cell was tested for whether bonds still join the silica to the hafnia.", "check_against_measurements": "At this dose the method failed its check. With La, Al and Y, mean shifts from the blank were 0.37 V off, where predicting no shift gives 0.29, though the three came out in the measured order. From the stack with no layer, which wasn't the check's zero, they were 0.20 V off. The measured values were interpolated or scaled from other doses, and the other elements and quantities are unchecked at this one. Measured with Dy alone, in other stacks: about −0.25 V from a 1 nm cap, of which an unknown share reached the interface (Van Elshocht et al., Journal of Vacuum Science and Technology B 27, 209, 2009). No measured shift was compared for Zr.", "limits": "There is no silicon channel, gate metal or fixed charge, and the layer was put at the interface by hand. The potentials have no explicit long-range electrostatics. PET-MAD's energies favour large dipoles more than r²SCAN's do, so it probably exaggerates differences between layers. The slab's free faces can set its gap. The melt's height is fixed by an assumed volume for each oxide, which the added thickness mostly repeats.", "note": "This is one small glass. Its step scatters from glass to glass by 0.6 to 1.2 V, depending on the layer, so only the mean of many is a prediction. A state's shares are as our DFT code divides it among the atoms, and another division would give other shares.", "caution": "Some of these results are doubtful; see the notes after them.", "zero_of_the_shifts": "The blank only adds HfO₂ to HfO₂, which should shift nothing, yet its vacuum step lies 0.41 ± 0.05 V from that of the stack with no layer, for an unknown cause. So the zero of these shifts is unsure by about that much, and those from the blank were mostly more negative than the measured ones. This layer's mean shift is negative from the blank and positive from the stack with no layer, so the calculation doesn't show which way it moves a threshold.", "threshold_shift_of_all_cells_V": {"mean": -0.297, "standard_error": 0.068, "cells": 128, "mean_from_the_stack_with_no_layer": 0.113}, "r2SCAN": {"vacuum_step_hafnia_less_silica_eV": -1.657, "slab_gap_eV": 3.978, "highest_filled_state_shares": {"O": 0.95, "Si": 0.02, "Hf": 0.0, "Zr": 0.02, "Dy": 0.01}, "lowest_empty_state_shares": {"O": 0.39, "Si": 0.0, "Hf": 0.6, "Zr": 0.0, "Dy": 0.01}, "threshold_shift_V": -0.174, "largest_force_left_eV_per_angstrom": 0.174, "dopants": {"Dy": {"effective_coordination_number": 5.16, "oxygen_bond_angstrom": 2.236, "share_of_its_oxygens_on_Si": 0.23, "share_of_its_oxygens_on_Hf": 0.62}, "Zr": {"effective_coordination_number": 4.56, "oxygen_bond_angstrom": 2.056, "share_of_its_oxygens_on_Si": 0.26, "share_of_its_oxygens_on_Hf": 0.43}}, "Si_O_Si_bridges": 42, "oxygens_on_one_Si": 12, "O_O_bonds": 0}, "structure_from_the_learned_potentials": {"cell_angstrom": [10.5, 10.5, 31.0], "elements": "O Si O Si O O O Si Si Si Si O O O O O O O Si O O O O O O O O Si Si O O O Si Si Si Si O O O O O Si O Si Si O O Si O O O Si Si Si O O Si O O O O O O O O O O Si Si O O Si O O O Hf Hf O O O O Hf Hf O O Hf O O O Hf Hf O Hf O O O O O O Hf Hf Hf O Hf Hf O O O O O O O O O Hf Hf Hf O O O O Hf Hf O O O Hf O O Hf O Hf Hf O Hf O O O O Hf O O O O O Zr O Zr Dy O Dy O O O O O Dy O Dy Dy Zr O O O Zr O O O O O O O Zr O O Zr Dy", "tags": "000111001000100001110011001000101100001100001110000111111100111110111110122111221122221221111121112222111211111111122221222222111121212122122222111111111111111111111111111111111", "positions_angstrom": [[5.39, 8.342, 6.012], [2.246, 3.444, 6.096], [2.34, 6.485, 8.08], [2.653, 9.371, 11.382], [8.993, 5.341, 10.772], [6.262, 8.145, 13.232], [1.194, 2.421, 5.379], [0.856, 8.887, 6.595], [7.813, 4.34, 10.285], [4.861, 2.137, 6.711], [2.404, 6.354, 6.451], [0.125, 1.775, 7.704], [9.825, 9.526, 10.484], [1.341, 10.381, 6.157], [5.27, 7.155, 8.328], [6.27, 3.005, 6.723], [5.158, 4.375, 8.571], [3.578, 3.097, 10.506], [2.59, 1.913, 11.038], [4.686, 6.303, 12.362], [3.773, 2.955, 5.804], [7.704, 4.504, 8.606], [9.544, 5.767, 14.417], [4.274, 5.661, 15.991], [3.962, 6.274, 6.082], [1.108, 8.76, 8.192], [2.489, 8.287, 10.206], [6.443, 4.4, 7.576], [5.823, 9.786, 6.626], [7.312, 9.922, 6.037], [7.538, 0.255, 10.465], [1.628, 7.661, 5.856], [5.737, 5.04, 12.632], [6.18, 2.268, 18.12], [0.986, 2.712, 8.684], [5.941, 8.342, 9.184], [6.418, 5.698, 6.583], [5.719, 9.681, 8.255], [3.189, 0.384, 11.108], [1.308, 9.485, 12.288], [4.353, 1.982, 8.262], [0.433, 1.247, 6.2], [5.031, 0.62, 6.152], [8.786, 10.09, 6.59], [10.146, 9.362, 12.084], [5.274, 8.349, 10.647], [3.711, 8.797, 12.553], [1.553, 7.498, 9.094], [9.752, 8.802, 6.327], [9.444, 0.815, 5.738], [1.853, 4.984, 5.761], [1.201, 3.714, 13.042], [0.059, 5.101, 10.443], [5.088, 7.883, 12.184], [9.519, 10.413, 13.087], [2.023, 2.397, 12.464], [7.146, 1.685, 11.09], [5.988, 2.326, 10.144], [0.121, 3.906, 9.331], [8.699, 10.322, 8.205], [7.561, 8.321, 9.466], [6.539, 4.867, 11.194], [6.755, 5.66, 13.815], [0.54, 6.55, 9.885], [1.461, 1.774, 9.894], [2.088, 3.343, 7.695], [0.881, 4.676, 11.76], [8.435, 9.71, 9.663], [4.762, 3.016, 9.414], [8.276, 2.854, 10.782], [6.726, 1.446, 12.582], [5.295, 6.881, 6.726], [3.874, 9.076, 19.777], [7.702, 0.574, 25.617], [7.374, 9.324, 23.804], [10.198, 5.642, 21.473], [7.465, 0.406, 20.056], [0.516, 7.561, 21.808], [10.142, 0.579, 25.566], [4.845, 9.33, 23.608], [9.829, 7.732, 18.041], [2.579, 0.387, 19.639], [1.011, 4.074, 24.093], [2.451, 4.072, 25.619], [4.892, 7.578, 25.566], [8.847, 5.824, 25.193], [9.585, 0.746, 19.933], [7.702, 4.074, 25.621], [2.124, 2.324, 23.805], [9.879, 1.693, 18.037], [4.66, 5.448, 18.178], [10.31, 3.366, 19.522], [9.823, 2.471, 21.384], [6.144, 0.313, 21.789], [2.452, 0.573, 25.619], [4.085, 0.784, 14.776], [9.499, 0.155, 16.798], [0.531, 0.744, 21.985], [7.374, 2.325, 23.806], [3.596, 5.823, 25.194], [3.597, 9.322, 25.193], [6.261, 4.075, 24.094], [7.749, 1.774, 18.182], [4.798, 5.973, 21.503], [10.232, 9.504, 21.359], [2.124, 9.324, 23.804], [3.342, 7.046, 18.292], [3.486, 0.313, 21.543], [3.19, 3.911, 17.8], [0.846, 4.014, 21.884], [8.356, 9.348, 21.024], [5.894, 4.187, 21.855], [5.941, 5.946, 19.869], [8.784, 5.838, 19.987], [1.952, 3.799, 19.37], [1.01, 0.574, 24.093], [8.848, 2.324, 25.194], [10.142, 4.079, 25.563], [10.096, 2.331, 23.609], [5.965, 6.994, 17.318], [7.702, 7.574, 25.618], [1.012, 7.574, 24.091], [8.847, 9.324, 25.193], [2.451, 7.572, 25.617], [10.096, 9.333, 23.607], [10.095, 5.833, 23.608], [4.759, 9.253, 21.577], [3.371, 7.471, 21.643], [8.771, 4.251, 21.889], [7.347, 4.425, 20.352], [2.124, 5.822, 23.804], [9.909, 5.846, 18.19], [6.261, 7.574, 24.093], [3.445, 0.159, 17.837], [6.261, 0.573, 24.092], [5.962, 7.601, 22.001], [7.374, 5.823, 23.807], [10.143, 7.579, 25.564], [7.796, 2.368, 20.777], [3.597, 2.323, 25.195], [4.846, 2.33, 23.61], [4.892, 4.078, 25.566], [4.892, 0.575, 25.565], [4.845, 5.832, 23.609], [1.263, 9.313, 19.907], [8.353, 7.052, 13.654], [0.976, 5.813, 19.744], [2.26, 5.908, 15.571], [4.766, 2.142, 21.373], [8.546, 4.899, 17.149], [3.004, 1.78, 16.527], [5.369, 2.142, 16.743], [4.576, 8.669, 15.609], [10.414, 3.109, 13.794], [9.643, 7.882, 12.448], [7.714, 7.852, 15.382], [5.901, 2.104, 14.382], [1.574, 0.326, 15.296], [8.344, 8.879, 17.213], [10.005, 1.098, 14.76], [9.216, 4.056, 15.447], [2.123, 7.743, 14.971], [0.881, 5.407, 16.902], [5.089, 3.76, 13.281], [2.269, 7.486, 19.979], [6.134, 3.83, 18.659], [10.434, 2.737, 16.44], [6.807, 9.597, 18.604], [8.003, 2.582, 15.025], [5.565, 1.419, 19.404], [2.064, 4.551, 14.132], [1.438, 1.674, 18.41], [2.944, 9.614, 14.568], [2.872, 2.398, 20.358], [3.488, 5.138, 20.131], [5.711, 7.056, 15.326], [4.818, 8.913, 17.845]]}, "structure_after_r2SCAN": {"cell_angstrom": [10.5, 10.5, 31.0], "elements": "O Si O Si O O O Si Si Si Si O O O O O O O Si O O O O O O O O Si Si O O O Si Si Si Si O O O O O Si O Si Si O O Si O O O Si Si Si O O Si O O O O O O O O O O Si Si O O Si O O O Hf Hf O O O O Hf Hf O O Hf O O O Hf Hf O Hf O O O O O O Hf Hf Hf O Hf Hf O O O O O O O O O Hf Hf Hf O O O O Hf Hf O O O Hf O O Hf O Hf Hf O Hf O O O O Hf O O O O O Zr O Zr Dy O Dy O O O O O Dy O Dy Dy Zr O O O Zr O O O O O O O Zr O O Zr Dy", "tags": "000111001000100001110011001000101100001100001110000111111100111110111110122111221122221221111121112222111211111111122221222222111121212122122222111111111111111111111111111111111", "positions_angstrom": [[5.39, 8.342, 6.012], [2.246, 3.444, 6.096], [2.34, 6.485, 8.08], [2.663, 9.38, 11.352], [9.001, 5.309, 10.78], [6.289, 8.169, 13.118], [1.194, 2.421, 5.379], [0.856, 8.887, 6.595], [7.819, 4.32, 10.273], [4.861, 2.137, 6.711], [2.404, 6.354, 6.451], [0.125, 1.775, 7.704], [9.869, 9.474, 10.419], [1.341, 10.381, 6.157], [5.27, 7.155, 8.328], [6.27, 3.005, 6.723], [5.158, 4.375, 8.571], [3.606, 3.076, 10.522], [2.586, 1.915, 11.032], [4.704, 6.34, 12.341], [3.773, 2.955, 5.804], [7.704, 4.504, 8.606], [9.532, 5.824, 14.256], [4.27, 5.802, 15.729], [3.962, 6.274, 6.082], [1.108, 8.76, 8.192], [2.484, 8.281, 10.203], [6.443, 4.4, 7.576], [5.823, 9.786, 6.626], [7.312, 9.922, 6.037], [7.591, 0.237, 10.441], [1.628, 7.661, 5.856], [5.756, 5.066, 12.559], [5.837, 2.473, 17.801], [0.986, 2.712, 8.684], [5.941, 8.342, 9.184], [6.418, 5.698, 6.583], [5.719, 9.681, 8.255], [3.19, 0.386, 11.088], [1.316, 9.499, 12.283], [4.353, 1.982, 8.262], [0.433, 1.247, 6.2], [5.031, 0.62, 6.152], [8.786, 10.09, 6.59], [10.17, 9.234, 12.004], [5.225, 8.398, 10.613], [3.678, 8.778, 12.53], [1.553, 7.498, 9.094], [9.752, 8.802, 6.327], [9.444, 0.815, 5.738], [1.853, 4.984, 5.761], [1.089, 3.673, 13.005], [0.069, 5.106, 10.443], [5.061, 7.918, 12.133], [9.378, 10.14, 13.029], [1.966, 2.386, 12.443], [7.123, 1.65, 11.032], [6.032, 2.32, 10.044], [0.121, 3.906, 9.331], [8.699, 10.322, 8.205], [7.558, 8.3, 9.475], [6.523, 4.886, 11.118], [6.834, 5.637, 13.715], [0.53, 6.548, 9.864], [1.468, 1.773, 9.886], [2.088, 3.343, 7.695], [0.931, 4.717, 11.756], [8.457, 9.678, 9.641], [4.766, 3.016, 9.403], [8.252, 2.842, 10.834], [6.561, 1.32, 12.458], [5.295, 6.881, 6.726], [3.504, 9.318, 19.386], [7.208, 0.836, 25.295], [6.88, 9.586, 23.481], [9.814, 5.911, 21.168], [7.08, 0.64, 19.76], [0.055, 7.84, 21.508], [9.648, 0.841, 25.244], [4.351, 9.592, 23.285], [9.749, 7.723, 17.756], [2.233, 0.641, 19.17], [0.517, 4.336, 23.77], [1.957, 4.335, 25.297], [4.398, 7.841, 25.243], [8.353, 6.086, 24.87], [9.218, 0.99, 19.632], [7.208, 4.336, 25.299], [1.63, 2.586, 23.482], [9.526, 1.873, 17.735], [4.502, 5.67, 17.895], [9.972, 3.616, 19.155], [9.469, 2.736, 21.064], [5.67, 0.553, 21.442], [1.958, 0.835, 25.296], [3.768, 0.762, 14.508], [9.192, 0.258, 16.591], [0.113, 1.017, 21.685], [6.88, 2.588, 23.483], [3.102, 6.086, 24.871], [3.103, 9.585, 24.87], [5.767, 4.338, 23.771], [7.402, 1.997, 17.876], [4.361, 6.219, 21.171], [9.857, 9.769, 21.031], [1.63, 9.586, 23.482], [3.043, 7.212, 17.882], [3.013, 0.576, 21.152], [3.024, 4.198, 17.306], [0.403, 4.26, 21.624], [7.984, 9.58, 20.698], [5.45, 4.419, 21.559], [5.627, 6.194, 19.624], [8.423, 6.01, 19.638], [1.658, 4.139, 18.821], [0.516, 0.836, 23.771], [8.354, 2.587, 24.872], [9.648, 4.342, 25.24], [9.602, 2.593, 23.286], [5.835, 7.248, 17.148], [7.208, 7.836, 25.296], [0.518, 7.836, 23.768], [8.353, 9.586, 24.871], [1.957, 7.835, 25.294], [9.602, 9.595, 23.284], [9.601, 6.095, 23.285], [4.26, 9.509, 21.246], [2.895, 7.681, 21.176], [8.374, 4.502, 21.592], [6.962, 4.629, 20.124], [1.63, 6.085, 23.482], [9.568, 5.825, 17.922], [5.767, 7.836, 23.77], [3.118, 0.321, 17.387], [5.767, 0.836, 23.77], [5.465, 7.866, 21.68], [6.88, 6.085, 23.484], [9.649, 7.841, 25.241], [7.425, 2.601, 20.474], [3.103, 2.585, 24.872], [4.352, 2.592, 23.288], [4.398, 4.34, 25.243], [4.398, 0.838, 25.242], [4.351, 6.095, 23.286], [0.88, 9.592, 19.534], [8.383, 7.151, 13.524], [0.671, 6.015, 19.545], [2.187, 5.805, 15.636], [4.298, 2.391, 21.013], [8.238, 5.053, 16.72], [2.655, 1.945, 16.062], [5.044, 2.314, 16.424], [4.454, 8.748, 15.329], [10.177, 3.097, 13.52], [9.82, 7.7, 12.282], [7.702, 7.924, 15.255], [5.618, 2.05, 14.168], [1.26, 0.377, 15.047], [8.164, 8.932, 17.109], [9.666, 1.114, 14.54], [8.796, 4.095, 15.037], [1.983, 7.651, 15.009], [0.784, 5.256, 17.04], [5.014, 3.81, 13.146], [1.85, 7.754, 19.476], [5.831, 4.04, 18.355], [10.001, 2.893, 16.107], [6.532, 9.848, 18.288], [7.705, 2.486, 14.721], [5.187, 1.635, 19.073], [1.898, 4.319, 14.276], [1.098, 1.867, 17.927], [2.634, 9.581, 14.454], [2.518, 2.634, 19.817], [3.21, 5.283, 19.713], [5.671, 7.193, 15.144], [4.589, 9.16, 17.523]]}, "notes_on_the_results": {"known_limit": "Where our DFT code holds a lanthanide's 4f shell in the core, it uses pslibrary's PAW files with an added f projector. That projector was set by agreement with VASP, so a repeat in VASP isn't wholly independent. "}, "run_times": ["melt and quench of 2 cells with the learned potential PET-MAD, 64 runs (177 atoms): 2,281 to 5,021 s each on 4 vCPUs (AMD EPYC, Intel Xeon).", "r²SCAN relaxation in our DFT code, 128 runs (177 atoms): 111 to 1,542 s each on 16 vCPUs (AMD EPYC, Intel Xeon).", "HSE06 single point in our DFT code, 4 runs (177 atoms): 526 to 774 s each on 16 vCPUs (AMD EPYC)."]}